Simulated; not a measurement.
{"formula": "Sr2Ga2SiO7", "space_group": "P2_1", "property": "electronic permittivity and Born charges", "method": {"name": "HSE06 perturbation theory, with the ions held, on the structure from r²SCAN", "program": "dft", "known_error": "In our tests of HSE06 on 19 crystals without moments, the electronic permittivity was typically 2% from the measured one, and at worst 35% too low."}, "notes": ["The indices and the reflectance, at normal incidence, hold well below the gap and above the vibrations, and the polarisability is by Clausius and Mossotti's relation. A single permittivity is a mean over directions, and the single index and the reflectance follow from the mean electronic permittivity. The principal indices are listed lowest first, and the birefringence is their spread.", "Tensors have x along a and y in the plane of a and b, and a Born tensor is that of the atom at its site's listed position, with a row for each direction of the field. An element's sites are numbered in the structure's order.", "The structure's stability wasn't tested in HSE06.", "The remaining notes are on the crystal's structure and ground state.", "The gap in r²SCAN is typically 20 to 30% too narrow, by our tests."], "values": {"electronic_permittivity": 2.88, "refractive_index": 1.7, "principal_refractive_indices": [1.691, 1.7, 1.7], "birefringence": 0.009, "reflectance_below_the_gap": 0.067, "electronic_polarisability_Å3_per_formula_unit": 15.5, "electronic_permittivity_tensor": [[2.86, 0, 0], [0, 2.89, 0], [0, 0, 2.89]], "born_charges_e": [{"site": "Sr1", "mean": 2.49, "tensor": [[2.66, -0.01, 0.03], [-0.03, 2.31, -0.16], [0.06, -0.16, 2.5]]}, {"site": "Sr2", "mean": 2.46, "tensor": [[2.56, 0.03, 0], [0.06, 2.51, -0.28], [-0.03, -0.28, 2.3]]}, {"site": "Ga1", "mean": 2.54, "tensor": [[2.52, -0.01, 0.01], [0.02, 2.56, 0.1], [-0.04, 0.04, 2.53]]}, {"site": "Ga2", "mean": 2.74, "tensor": [[2.09, 0.02, -0.01], [0.1, 3.05, -0.02], [0.02, 0, 3.07]]}, {"site": "Si", "mean": 2.98, "tensor": [[2.77, 0.06, -0.06], [0.02, 3.07, -0.04], [-0.02, 0.06, 3.1]]}, {"site": "O1", "mean": -1.91, "tensor": [[-2.18, 0, 0.05], [-0.02, -1.81, -0.08], [0.01, -0.07, -1.74]]}, {"site": "O2", "mean": -1.79, "tensor": [[-2.18, 0.01, 0.04], [0, -1.56, -0.11], [0.04, -0.11, -1.62]]}, {"site": "O3", "mean": -1.89, "tensor": [[-1.73, 0.13, 0.09], [0.08, -2.22, -0.28], [0.1, -0.23, -1.73]]}, {"site": "O4", "mean": -1.88, "tensor": [[-1.67, -0.14, -0.11], [-0.16, -1.75, -0.29], [-0.05, -0.31, -2.21]]}, {"site": "O5", "mean": -1.89, "tensor": [[-1.58, 0.1, 0.06], [0.08, -1.64, -0.31], [-0.06, -0.35, -2.45]]}, {"site": "O6", "mean": -1.88, "tensor": [[-1.53, -0.04, -0.18], [0.07, -2.45, -0.35], [-0.17, -0.36, -1.65]]}, {"site": "O7", "mean": -1.97, "tensor": [[-1.73, -0.05, 0.08], [-0.08, -2.06, 0.63], [0.13, 0.62, -2.11]]}]}, "structure": {"cell": {"a": 5.315, "b": 7.971, "c": 7.98, "beta": 90.33}, "sites": [["Sr", "2a", -0.0002, 0, 0.4043], ["Sr", "2a", 0.0168, 0.3218, 0.0779], ["Ga", "2a", 0.4714, 0.5239, 0.893], ["Ga", "2a", 0.4982, 0.6654, 0.2556], ["Si", "2a", 0.4515, 0.8078, 0.6088], ["O", "2a", 0.194, 0.0238, 0.1134], ["O", "2a", 0.2477, 0.3069, 0.3954], ["O", "2a", 0.2985, 0.3342, 0.8189], ["O", "2a", 0.3015, 0.5823, 0.087], ["O", "2a", 0.3097, 0.7487, 0.433], ["O", "2a", 0.3195, 0.9904, 0.6499], ["O", "2a", 0.3288, 0.6826, 0.7486]], "relaxed_in": "r²SCAN", "starting_structure": "a guess, made by putting other elements into another crystal's structure, and relaxing or resizing it with learned potentials"}, "ground_state": {"method": "r²SCAN", "program": "dft", "energy_above_hull_meV_per_atom": 0, "magnetic_order": "none"}, "run_times": {"this_property": ["HSE06 single point (24 atoms, 8 k-points): 13 s on 16 vCPUs (AMD EPYC).", "HSE06 DFPT permittivity and Born charges with their ground state (24 atoms, 8 k-points, further k-points of its own for the field's response): 2.8 min on 16 vCPUs (Intel Xeon).", "Together these used 48 vCPU-minutes."]}}